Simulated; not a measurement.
{"formula": "Ni2Mn3Nb(PO4)6", "space_group": "P1", "property": "refractive index and optical absorption", "method": {"name": "r²SCAN+U by independent particles, moved to HSE06's gap, without excitons, local fields, phonons or spin–orbit coupling", "program": "dft", "known_error": "We have no test on magnets, and in our tests on 54 other crystals with direct gaps over 1.2 eV, it missed the refractive index measured below the gap by 3% on average."}, "notes": ["The onsets share the error of HSE06's gap. In our tests on 44 magnetic insulators of 3d metals, HSE06 missed the measured gap, mostly an edge of absorption, by 0.7 eV on average, and was usually too wide.", "Coordinates of k are in the reciprocal axes of the conventional cell.", "The remaining notes are on the crystal's structure and ground state.", "In our tests on oxides, the gap in r²SCAN with a U missed measured ones by 0.5 eV on average, and was about as often too wide as too narrow.", "r²SCAN+U can choose the wrong magnetic order, or give one to a crystal that really has none.", "With a U, an order of the d orbitals can distort a crystal far more than it really does."], "caution": "Some of these results are doubtful; see the notes after them.", "values": {"refractive_index_at_long_wavelengths": 1.82, "electronic_permittivity": 3.31, "refractive_index_at_589_nm": 1.88, "refractive_index_at_589_nm_by_polarisation": {"at 55° from c": 1.85, "at 39° from a": 1.87, "at 17° from b": 1.92}, "birefringence_at_long_wavelengths": 0.065, "birefringence_at_589_nm": 0.077, "abbe_number": null, "onset_of_direct_absorption_at_1_per_μm_eV": 2.83, "onset_above_band_gap_eV": 0.16, "onset_of_direct_absorption_at_10_per_μm_eV": 3.22, "direct_absorption_at_589_nm_per_μm": 0, "efficiency_of_an_ideal_solar_cell_0.5_μm_thick_by_direct_absorption_percent": 6.5}, "structure": {"cell": {"a": 8.346, "b": 8.441, "c": 8.536, "alpha": 60.49, "beta": 89.76, "gamma": 61.14}, "sites": [["Ni", "1a", 0, 0, 0], ["Ni", "1a", 0.4912, 0.022, 0.4825], ["Mn", "1a", 0.3554, 0.734, 0.629], ["Mn", "1a", 0.6333, 0.3086, 0.3411], ["Mn", "1a", 0.8414, 0.7401, 0.1203], ["Nb", "1a", 0.1354, 0.3088, 0.8394], ["P", "1a", 0.029, 0.2387, 0.2344], ["P", "1a", 0.2518, 0.5273, 0.4343], ["P", "1a", 0.4405, 0.816, 0.9334], ["P", "1a", 0.5517, 0.2207, 0.0354], ["P", "1a", 0.7377, 0.5327, 0.5174], ["P", "1a", 0.9483, 0.8222, 0.7325], ["O", "1a", 0.0134, 0.5812, 0.8103], ["O", "1a", 0.0499, 0.1935, 0.0725], ["O", "1a", 0.0994, 0.6997, 0.2425], ["O", "1a", 0.105, 0.8477, 0.6608], ["O", "1a", 0.1793, 0.4128, 0.5968], ["O", "1a", 0.2264, 0.0832, 0.3806], ["O", "1a", 0.2337, 0.0015, 0.9107], ["O", "1a", 0.3186, 0.636, 0.4871], ["O", "1a", 0.3821, 0.2065, 0.9809], ["O", "1a", 0.4132, 0.3321, 0.4332], ["O", "1a", 0.4254, 0.855, 0.7334], ["O", "1a", 0.4702, 0.6055, 0.0872], ["O", "1a", 0.5246, 0.4292, 0.8815], ["O", "1a", 0.5513, 0.1868, 0.2305], ["O", "1a", 0.5751, 0.7166, 0.531], ["O", "1a", 0.5848, 0.8634, 0.9629], ["O", "1a", 0.6815, 0.4025, 0.4867], ["O", "1a", 0.7467, 0.0309, 0.0588], ["O", "1a", 0.7532, 0.9655, 0.5867], ["O", "1a", 0.8161, 0.6388, 0.3697], ["O", "1a", 0.8749, 0.1999, 0.3014], ["O", "1a", 0.8941, 0.3624, 0.7175], ["O", "1a", 0.9372, 0.8538, 0.8964], ["O", "1a", 0.9683, 0.4725, 0.1485]], "relaxed_in": "r²SCAN+U (U = 2.4 eV on Ni and 1.7 eV on Mn)", "starting_structure": "a calculated one from the Materials Project"}, "ground_state": {"method": "r²SCAN+U", "program": "dft", "energy_above_hull_meV_per_atom": 56, "magnetic_order": "ferrimagnetic", "kind_of_order_is_decided_in_this_method": false}, "notes_on_the_results": {"notes": ["Every transition is moved up by 1.59 eV, which makes the least direct gap 2.67 eV, as in HSE06. That is also its band gap.", "The transition across r²SCAN+U's least direct gap, at the zone-boundary point k = (0.5, 0, −0.5), is weak: its Kane energy 2|p|²/m is 0.01 eV, as a mean over polarisations. No transition at that point up to 3.0 eV higher has a mean Kane energy of 1 eV.", "Some polarisation reaches 1 per μm at 2.74 eV, and at 3.09 eV all of them do, a spread of 0.35 eV. The first polarisation lies at 46° from c and the last at 47° from b, 60° apart.", "Up to 10 eV, the mean ε₂, smoothed by 0.1 eV, has peaks of 1.4 at 3.3 eV, 1.1 at 4.4 eV, 2.3 at 5.8 eV and 2.3 at 6.9 eV.", "The mean index rises by 0.0654 from 656 to 486 nm, for an Abbe number of 13.5, which doesn't count, since the crystal absorbs at or near those wavelengths.", "Sunlight (AM1.5G) offers 4.3 mA/cm² above the band gap of 2.67 eV, of which a film 500 nm thick on a mirror, with no reflection at its front, absorbs 3.0. With only the radiative loss of a perfect absorber with that gap, a film's efficiency would be 6.5%. That is as uncertain as the absorption near the edge.", "The shift exceeds the gap that it corrects, so the strength of the absorption near the edge is uncertain. Where that absorption is strong, the index is uncertain too, even at long wavelengths. In a magnet one shift for all transitions is crude, and those within an ion's own shell, which colour many such crystals, are missing.", "The remaining notes are on the crystal's structure and ground state.", "The crystal's relaxation began in space group R3 with 36 atoms in the primitive cell, and didn't keep that symmetry.", "The magnetic order is undecided, since the lowest states are too close to rank with confidence."]}, "run_times": {"this_property": ["HSE06 single point with band energies (36 atoms, 3×3×3 k-mesh, bands at 8 k-points, spin-polarised): 2.2 min on 32 vCPUs (AMD EPYC).", "r²SCAN+U single point with independent-particle optics (36 atoms, 144 k-points, 72-point k-mesh for the optics, 264 bands, k·p interpolation between the k-points, spin-polarised): 6.0 min on 16 vCPUs (AMD EPYC).", "r²SCAN+U single point with independent-particle optics (36 atoms, 144 k-points, 1 k-point for the optics, 75 empty bands, spin-polarised): 6.8 min on 16 vCPUs (AMD EPYC).", "Together these used 4.6 vCPU-hours."]}}